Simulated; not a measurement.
{"formula": "Cs5BiMo4O16", "space_group": "C2/c", "property": "elastic stiffness", "method": {"name": "r²SCAN, from the stresses under small strains with the atoms relaxed, at 0 K", "program": "dft", "known_error": "In our tests of r²SCAN on semiconductors and insulators without moments, the bulk modulus was typically 6% from the measured one (167 crystals), and the shear modulus 4%, mostly too high (57)."}, "notes": ["The values leave out spin–orbit coupling.", "The remaining notes are on the crystal's structure and ground state.", "With spin–orbit coupling a gap in r²SCAN is usually too narrow, so it needn't be nearer the real one than the gap without."], "caution": "Some of these results are doubtful; see the notes after them.", "values": {"bulk_modulus_GPa": null, "shear_modulus_GPa": null, "young_modulus_GPa": null, "poisson_ratio": null, "elastically_stable": null, "elastic_constants_GPa": null, "density_g_per_cm3": 4.78}, "structure": {"cell": {"a": 8.393, "b": 25.449, "c": 10.475, "beta": 109.98}, "sites": [["Cs", "4e", 0, 0.0606, 0.25], ["Cs", "8f", 0.1106, 0.4405, 0.9434], ["Cs", "8f", 0.121, 0.1879, 0.948], ["Bi", "4e", 0, 0.3043, 0.25], ["Mo", "8f", 0.2094, 0.3122, 0.6386], ["Mo", "8f", 0.2247, 0.0725, 0.6468], ["O", "8f", 0.0027, 0.0753, 0.5799], ["O", "8f", 0.0268, 0.31, 0.4829], ["O", "8f", 0.1084, 0.1792, 0.4024], ["O", "8f", 0.1918, 0.363, 0.7453], ["O", "8f", 0.1893, 0.3658, 0.2648], ["O", "8f", 0.1996, 0.4388, 0.4862], ["O", "8f", 0.2119, 0.4809, 0.2419], ["O", "8f", 0.2284, 0.2511, 0.727]], "relaxed_in": "r²SCAN", "starting_structure": "a calculated one from the Materials Project"}, "ground_state": {"method": "r²SCAN", "program": "dft", "energy_above_hull_meV_per_atom": 0, "magnetic_order": "none"}, "notes_on_the_results": {"notes": ["A strain of about 1% moves atoms by up to 0.30 Å, too far for the stresses to be taken as linear in it, so there are no reliable elastic constants. The crystal is very soft along that motion, or unstable. Atoms of the site O3, counting that element's sites in the structure's order, move furthest, one of them roughly along b, under the strain ε₅ = −1.5%, ε₆ = +1.5% (x along a and y in the plane of a and b).", "A linear fit to the stresses all the same gives, in GPa, C₁₁ = 42.7, C₁₂ = 19.5, C₁₃ = 18.4, C₂₂ = 41.6, C₂₃ = 14.8, C₃₃ = 57.5, C₄₄ = 8.8, C₅₅ = 10.3, C₆₆ = −1.2, C₁₅ = −1.2, C₂₅ = 1.0, C₃₅ = 3.2, C₄₆ = 0.0 (atoms relaxed under strains of about 1%, x along a and y in the plane of a and b). By those the crystal would be mechanically unstable, but such a fit can't show that it is. These numbers may be far off, and don't count as results.", "The remaining notes are on the crystal's structure and ground state.", "The ground state's band edges weren't searched for again with spin–orbit coupling, so its gap with that may be too wide.", "Without spin–orbit coupling, a wide gap in r²SCAN of an oxide of Bi is typically within about 10% of the measured edge of absorption."]}, "run_times": {"this_property": ["r²SCAN relaxation in a fixed cell for the elastic constants, 8 runs (52 atoms, 20 k-points): from 63 s (7 steps) to 2.9 min (11 steps) on 16 vCPUs, summing to 15 min."]}}